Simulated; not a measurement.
{"formula": "Sr2La2CoW2O12", "space_group": "R-3m", "property": "vacancy", "of": {"defect": "Co vacancy", "charge": 0}, "method": {"name": "r²SCAN+U (U = 2.3 eV on Co and 3 eV on W) supercell, relaxed in a fixed cell", "program": "dft", "known_error": ""}, "notes": ["Only the neutral defect was calculated, though in a crystal with a gap a charged one may cost less.", "The values leave out spin–orbit coupling.", "The remaining notes are on the crystal's structure and ground state.", "In our tests on oxides, the gap in r²SCAN with a U missed measured ones by 0.5 eV on average, and was about as often too wide as too narrow.", "r²SCAN+U can choose the wrong magnetic order, or give one to a crystal that really has none."], "caution": "Some of these results are doubtful; see the notes after them.", "values": {"formation_energy_with_its_atom_put_in_its_element_eV": null, "element_as": null, "change_of_net_moment_muB": null}, "structure": {"cell": {"a": 5.587, "c": 26.792}, "sites": [["Sr", "6c", 0, 0, 0.1356], ["La", "6c", 0, 0, 0.2923], ["Co", "3a", 0, 0, 0], ["W", "6c", 0, 0, 0.4222], ["O", "18h", 0.1558, 0.8442, 0.6261], ["O", "18h", 0.165, 0.835, 0.212]], "relaxed_in": "r²SCAN+U (U = 2.3 eV on Co and 3 eV on W)", "starting_structure": "a calculated one from the Open Quantum Materials Database"}, "ground_state": {"method": "r²SCAN+U", "program": "dft", "energy_above_hull_meV_per_atom": 37, "magnetic_order": "ferromagnetic", "kind_of_order_is_decided_in_this_method": false}, "notes_on_the_results": {"notes": ["Those differ slightly, which adds to the error of any difference between the runs, and can by itself fail a check.", "Its energy isn't settled. The crystal itself has a lower form, into which the defect lets it relax. With the atom put back, the supercell of 76 atoms relaxes to 38 meV per atom under the crystal, or 2.88 eV in all. There O has moved furthest, by 0.37 Å, and to within 0.1 Å the space group is R-3. In a supercell of 76 atoms that repeats every 11.0 Å, the calculation gave 3.56 eV for the vacancy, against Co's fitted energy. The vacancy is set against the supercell relaxed without it, which lies 2.88 eV under the undistorted crystal. The cell's net moment changed by −1.00 μB. A lone vacancy's energy in this crystal may be very different, so nothing here counts as a value. A learned potential (PET-OMat) finds the crystal itself ready to distort, as DFT does, so DFT started from the undistorted crystal. There was no general search for other minima, and one may be lower. Two further starting structures for DFT had a new bond between two of the vacancy's anions. One of those gave the lowest form, though those anions moved apart again. Its lead over the other forms may include the crystal's own gain.", "The remaining notes are on the crystal's structure and ground state.", "The magnetic order is undecided, since the lowest states are too close to rank with confidence."]}, "run_times": {"this_property": ["The learned potential PET-OMat, relaxations of a supercell with a vacancy (75 atoms, 1 defect position): 77 s on 16 vCPUs (Intel Xeon).", "r²SCAN+U relaxation in a fixed cell, 6 runs (9 k-points, spin-polarised): from 3.1 min (75 atoms, 11 steps) to 13 min (75 atoms, 18 steps) on 16 vCPUs (Intel Xeon), summing to 40 min.", "r²SCAN+U relaxation in a fixed cell (75 atoms, 9 k-points, spin-polarised, 9 steps): 9.2 min on 16 vCPUs (Intel Xeon).", "r²SCAN+U single point (19 atoms, 36 k-points, spin-polarised): 11 s on 4 vCPUs (AMD EPYC).", "r²SCAN+U single point (19 atoms, 64 k-points, spin-polarised): 47 s on 4 vCPUs (AMD EPYC 7R43).", "r²SCAN+U single point, 3 runs (16 k-points, spin-polarised): from 2.0 min (75 atoms) to 4.7 min (76 atoms) on 16 vCPUs (Intel Xeon), summing to 9.0 min.", "Together these used 16 vCPU-hours.", "Its runs, timed or not, include those on the perfect crystal, but not any shared ones behind its element's energy."]}}